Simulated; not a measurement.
{"material": "amorphous Y₂O₃", "defect": "interstitial Ni", "method": "These results are calculated by density functional theory, in the hybrid HSE06 unless a key names another functional. The film is modelled by 6 periodic cells, with no surface, which were chosen from 12 for a low energy and a wide gap. First the learned potential PET-MAD-S 1.6 quenched them from the melt at about 600 K/ps, with springs to keep hot anions from pairing. r²SCAN then aged each by keeping whichever of over 100 local disturbances lowered it, and r²SCAN+rVV10 relaxed it to zero stress. Plain r²SCAN then relaxed its atoms once more. Each site is a random hollow of a cell. The film only relaxes about the defect, and isn't melted or annealed with it, so an impurity that was there during growth may be bonded otherwise. The search can move the defect by a bond or more, and to another place at each charge. Our plane-wave PAW DFT code relaxed each charge at fixed volume and spin, first in r²SCAN (500 eV) from distorted starts and from the neighbouring charges' structures, and then in HSE06 (450 eV) from the best of those, and at some sites also from the bond that two holes make in the cell with nothing added, at the k-point (¼, ¼, ¼), with Γ too for the band edges. Spin–orbit coupling and zero-point motion are left out. Charged cells have Kumagai and Oba's correction, and vertical levels that of Gake et al., both in our own code, with the film's dielectric constants from perturbation theory in r²SCAN, at Γ in one to three of its cells. A carrier that is trapped away from the defect gets a point charge of its own, even in a neutral cell. Where such a neutral has one pair and no spin, the defect's point charge is shifted by the dipole of the ions' moves. With a distant carrier the correction is rough, and can be off by more than the error stated below.", "known_error": "In our tests, mostly on vacancies, H and main-group guests in oxides and nitrides, a site's thermodynamic level in HSE06 moved by 0.05 eV in VASP at the same structures (root mean square), by 0.2 in a cell four times as large, and by 0.2 with 60% more starts, which moved a mean of six sites by 0.1. Most hardly moved, and a few by 1 eV or more. Those starts moved HSE06's vertical levels by 0.4 eV, and formation energies in both HSE06 and r²SCAN by 0.2, apart from two sites in Si₃N₄. Where we compared them, HSE06's gaps of such cells lay from about 1.5 eV under measured ones (SiO₂ and AlN) to about 1 over (Nb₂O₅), so whether a level near an edge is in a real film's gap isn't settled.", "check_against_measurements": "In HSE06, eleven vertical levels in amorphous oxides were 0.9 eV from measured absorption, photoemission and detrapping energies (root mean square), which misses our bar of 0.6, though an absorption also has the attraction that these leave out. The error in a change was 1.2 eV, against 2.1 for predicting none. HSE06's thermodynamic levels in two silicate glasses failed against redox potentials in melts: under 80% of pairs were in order, and changes were worse than predicting none. A melt compensates each charge and these cells don't, and the errors follow the defect's charge, by about 1 eV for each unit.", "definitions": "A level is the Fermi level at which two relaxed charges are equal in energy, whatever barrier lies between them. A vertical level keeps the atoms of its first charge, and has no attraction between electron and hole. Each method's edges are its own highest filled and lowest empty levels of the same cell with nothing added. They can be tail states, and they and the film's own traps can lie on the miscoordinated atoms that a fast quench leaves. U is the level at which a charge gains an electron less that at which it loses one. It is given only at sites where every carrier is on or beside the defect, and the spin on the Ni changes in both steps with no bond between anions made or broken, so its mean needn't be the difference of the mean levels. A carrier counts as spread if under about half of it lies in a sphere of 15 atoms' volume. So small a cell can't hold a shallow, hydrogen-like state. A state with no unpaired electron is spin-restricted. Some vertical levels' final states were also tried with two unpaired electrons, of parallel or opposed spins, and the lowest that is on or beside the defect counts. Each method has its own state of each charge, which is the lowest that it found before any correction, except that one with a spread carrier has to be 0.7 eV lower to count, and one with a carrier trapped elsewhere 0.5 eV. Charges that weren't tried can be lower, as the film itself can trap further carriers. A bond is any contact within 0.45 Å of the covalent radii's sum that no third atom bridges at over 80°. But two cations, or two anions, that have two N or O neighbours in common count as bonded only if they share a filled orbital near the gap. Formation energies have the Fermi level at the method's own valence edge, and exchange atoms with fcc Ni. They leave out what the glass itself gained, where undoing the defect shows a gain. If the Ni held all the change, its formal valence would be the charge. An atom's spin or share is that in its Voronoi cell. Where a state lists contacts between the film's cations, two that have an N or O neighbour in common appear only if they share a filled orbital near the gap. A real bond can be missing from that list.", "charges_tried": ["+4", "+3", "+2", "+1", "0"], "site": "1 of 6", "place_angstrom": [2.04, 7.75, 4.54], "the_host_cells_atoms_by_number_of_bonds_in_r2scan": {"O": {"3": 5, "4": 50, "5": 8}, "Y": {"5": 7, "6": 25, "7": 10}}, "structure_before_relaxing_made_from_the_r2scan_host": {"lattice_angstrom": [[11.447, -0.63, -0.244], [-0.638, 11.466, -0.022], [-0.244, -0.023, 11.673]], "positions_angstrom": {"O1": [-1.3, 8.05, 9.41], "O2": [4.0, 6.81, 1.07], "O3": [8.8, 2.86, 5.85], "O4": [5.78, 7.63, 10.73], "O5": [1.81, 8.59, 10.9], "O6": [0.43, 0.44, 5.36], "O7": [6.65, 5.48, 5.06], "O8": [5.07, 10.52, 9.45], "O9": [8.83, 3.55, 8.6], "O10": [-0.7, 9.16, 1.56], "O11": [3.19, 5.46, 10.07], "O12": [2.24, 10.98, 5.9], "O13": [8.28, -0.29, 6.14], "O14": [6.26, 0.09, 3.66], "O15": [3.52, 0.38, 0.17], "O16": [0.03, 3.44, 5.48], "O17": [-0.06, -0.43, 8.0], "O18": [3.64, 8.21, 5.31], "O19": [1.57, 3.21, 3.0], "O20": [1.84, 8.87, 2.62], "O21": [0.8, 0.23, 2.47], "O22": [4.72, 2.77, 2.0], "O23": [3.01, 5.08, 6.77], "O24": [7.94, 8.95, 0.89], "O25": [8.37, 0.71, 9.54], "O26": [5.53, 4.9, 7.53], "O27": [2.99, 2.26, 8.83], "O28": [9.39, 0.52, 3.33], "O29": [6.64, 1.1, 11.92], "O30": [5.51, 8.12, 3.34], "O31": [0.7, 2.22, -0.08], "O32": [1.08, 6.11, 1.84], "O33": [-0.35, 8.97, 4.67], "O34": [5.81, 2.56, 5.43], "O35": [0.27, 5.18, 10.81], "O36": [4.89, 10.85, 6.35], "O37": [9.27, 5.97, 3.02], "O38": [9.59, -0.06, 0.45], "O39": [6.35, 5.49, 1.85], "O40": [11.61, 1.63, 8.48], "O41": [9.11, 3.28, -0.02], "O42": [0.09, 5.55, 8.01], "O43": [2.23, 10.83, 8.69], "O44": [5.15, 9.82, 0.6], "O45": [5.81, 1.82, 8.56], "O46": [5.98, 4.23, 10.79], "O47": [6.59, 8.0, 6.32], "O48": [10.36, 3.0, 2.43], "O49": [-0.21, 10.53, -0.76], "O50": [1.36, 8.22, 7.58], "O51": [3.91, 5.42, 4.12], "O52": [2.92, 2.34, 5.83], "O53": [8.22, 9.22, 4.02], "O54": [7.69, 6.01, 8.68], "O55": [8.14, 9.51, 9.65], "O56": [3.49, 0.3, 3.05], "O57": [7.76, 3.11, 3.06], "O58": [9.33, 6.18, -0.13], "O59": [0.42, 6.11, 4.71], "O60": [4.09, 7.62, 8.34], "O61": [9.28, 5.51, 5.91], "O62": [2.62, 3.92, 0.46], "O63": [9.37, 8.07, 6.42], "Y64": [1.16, 10.48, 4.11], "Y65": [1.22, 10.2, 0.86], "Y66": [7.77, 1.39, 4.68], "Y67": [0.34, 4.14, 1.16], "Y68": [1.62, 0.89, 7.28], "Y69": [4.86, 6.48, 6.02], "Y70": [3.28, 9.46, 7.07], "Y71": [6.36, 11.52, 7.91], "Y72": [11.13, 6.74, 6.16], "Y73": [5.57, 5.92, 9.46], "Y74": [9.8, 5.29, 9.64], "Y75": [4.41, 0.82, 4.96], "Y76": [7.59, 4.46, 6.9], "Y77": [2.62, 1.95, 1.62], "Y78": [8.35, 4.93, 1.28], "Y79": [1.99, 4.41, 4.89], "Y80": [5.32, 0.27, 1.66], "Y81": [4.69, 4.58, 0.61], "Y82": [-2.12, 10.66, 2.46], "Y83": [8.75, 1.7, 1.48], "Y84": [0.02, 1.93, 3.84], "Y85": [0.39, 9.52, 9.13], "Y86": [10.55, 3.02, 7.24], "Y87": [8.13, 7.09, 4.72], "Y88": [9.85, 4.14, 4.25], "Y89": [2.1, 6.53, 0.02], "Y90": [10.53, 0.22, 10.05], "Y91": [3.43, 7.42, 3.22], "Y92": [7.4, 2.61, 10.11], "Y93": [9.57, 10.1, 5.76], "Y94": [6.12, 7.79, 1.3], "Y95": [7.08, 10.56, -0.57], "Y96": [2.21, 6.3, 8.28], "Y97": [4.32, 3.16, 7.29], "Y98": [4.16, 0.7, 9.82], "Y99": [1.54, 3.42, 10.1], "Y100": [4.05, 8.82, 10.4], "Y101": [8.08, 8.0, 8.1], "Y102": [6.09, 9.63, 4.83], "Y103": [5.78, 4.07, 3.63], "Y104": [9.33, 8.27, 11.15], "Y105": [-0.12, 7.55, 2.96], "Ni106": [2.04, 7.75, 4.54]}}, "gap_in_hse06_ev": 5.4, "gap_in_r2scan_ev": 4.39, "levels": [{"charges": "+4/+3", "above_valence_edge_in_hse06_ev": 0.76, "below_conduction_edge_in_hse06_ev": 4.64, "above_valence_edge_in_r2scan_ev": -0.15, "notes_on_hse06": ["Here a carrier lies mainly on the film's atoms beyond the defect's first neighbours at charge +4, in a trap that the film has anyway or that the defect made."]}, {"charges": "+3/+2", "above_valence_edge_in_hse06_ev": 1.17, "below_conduction_edge_in_hse06_ev": 4.23, "above_valence_edge_in_r2scan_ev": 0.87}, {"charges": "+2/+1", "above_valence_edge_in_hse06_ev": 3.1, "below_conduction_edge_in_hse06_ev": 2.3, "above_valence_edge_in_r2scan_ev": 2.37}, {"charges": "+1/0", "above_valence_edge_in_hse06_ev": 3.77, "below_conduction_edge_in_hse06_ev": 1.64, "above_valence_edge_in_r2scan_ev": 2.73}], "vertical_levels": [{"from_charge": "+3", "to_charge": "+2", "above_valence_edge_in_hse06_ev": 2.7, "below_conduction_edge_in_hse06_ev": 2.71}, {"from_charge": "+2", "to_charge": "+3", "above_valence_edge_in_hse06_ev": -0.23, "below_conduction_edge_in_hse06_ev": 5.64, "notes_on_hse06": ["Here it lies within the valence band."]}, {"from_charge": "+2", "to_charge": "+1", "above_valence_edge_in_hse06_ev": 4.85, "below_conduction_edge_in_hse06_ev": 0.56}, {"from_charge": "+1", "to_charge": "+2", "above_valence_edge_in_hse06_ev": 1.73, "below_conduction_edge_in_hse06_ev": 3.67}, {"from_charge": "0", "to_charge": "+1", "above_valence_edge_in_hse06_ev": 2.45, "below_conduction_edge_in_hse06_ev": 2.96}], "u_by_charge_in_hse06_ev": {"+2": 1.93, "+1": 0.67}, "states_in_hse06": [{"charge": "+4", "unpaired_electrons": 4, "carriers": "some trapped elsewhere in the film", "lowest_of_the_charges_tried_at_fermi_levels": "below 0.76 eV", "formation_energy_in_r2scan_ev": -4.1, "correction_included_in_hse06_ev": 1.71, "bonds_of_the_added_Ni": "O at 1.84, O at 1.84, O at 1.87, O at 1.88 Å", "atoms_with_most_spin": [{"atom": "Ni106", "spin": 2.06}, {"atom": "O31", "spin": 0.75, "from_the_added_atom_angstrom": 7.6, "bonds": "Y at 2.33, Y at 2.36, Y at 2.38 Å"}, {"atom": "O33", "spin": 0.26, "from_the_added_atom_angstrom": 1.8, "bonds": "Ni at 1.84, Y at 2.29, Y at 2.39, Y at 2.83 Å"}, {"atom": "O59", "spin": 0.25, "from_the_added_atom_angstrom": 1.8, "bonds": "Ni at 1.84, Y at 2.32, Y at 2.39, Y at 2.68 Å"}], "other_minima": [{"uncorrected_energy_over_this_in_hse06_ev": 0.4, "unpaired_electrons": 2}, {"uncorrected_energy_over_this_in_hse06_ev": 0.64, "unpaired_electrons": 0, "carriers": "on or beside the defect"}, {"uncorrected_energy_over_this_in_hse06_ev": 0.64, "unpaired_electrons": 2, "carriers": "on or beside the defect"}], "unpaired_electrons_tried_in_either_method": [0, 2, 4], "starts": {"HSE06": 4, "r²SCAN": 30}, "largest_force_ev_per_angstrom": 0.012, "relaxed_positions_of_atoms_that_moved_over_0.15_angstrom": {"O1": [-0.2, 7.52, 9.95], "O2": [4.01, 6.79, 0.66], "O4": [5.79, 7.65, 10.27], "O5": [1.92, 8.89, 11.1], "O7": [6.59, 5.63, 5.08], "O8": [5.15, 10.51, 9.31], "O9": [8.53, 3.67, 8.6], "O11": [2.64, 5.35, 9.86], "O16": [0.13, 3.42, 5.67], "O17": [0.0, -0.57, 8.07], "O18": [2.85, 7.97, 5.38], "O19": [1.6, 3.14, 3.17], "O22": [4.69, 2.76, 2.2], "O24": [7.93, 8.84, 0.75], "O25": [8.31, 0.79, 9.42], "O26": [5.62, 5.19, 7.68], "O28": [9.38, 0.57, 3.15], "O30": [5.25, 8.21, 3.28], "O31": [0.9, 2.23, 0.3], "O32": [1.37, 6.3, 1.82], "O34": [5.93, 2.72, 5.53], "O35": [0.19, 4.9, 11.13], "O36": [4.93, 10.96, 6.21], "O37": [9.36, 5.97, 3.28], "O40": [11.49, 1.49, 8.62], "O41": [8.82, 3.49, -0.09], "O42": [-0.16, 5.24, 8.3], "O43": [2.39, 10.73, 8.67], "O46": [5.43, 4.1, 10.62], "O47": [5.7, 8.33, 6.55], "O48": [10.33, 3.21, 2.48], "O50": [0.68, 8.04, 7.31], "O54": [8.57, 6.66, 9.26], "O57": [7.67, 3.08, 2.93], "O58": [9.82, 6.12, 0.45], "O59": [0.68, 6.13, 4.71], "O60": [3.42, 7.74, 8.59], "O61": [9.18, 5.46, 6.07], "O62": [2.63, 3.63, 0.46], "O63": [8.71, 8.08, 6.74], "Y66": [7.85, 1.43, 4.52], "Y67": [0.63, 4.26, 1.5], "Y69": [4.7, 6.46, 5.9], "Y70": [3.52, 9.5, 7.03], "Y71": [6.34, 11.65, 7.79], "Y72": [10.1, 6.61, 7.65], "Y73": [4.79, 5.89, 9.54], "Y74": [9.72, 4.9, 10.21], "Y76": [7.42, 4.24, 6.71], "Y77": [2.66, 1.81, 1.81], "Y78": [8.44, 4.88, 1.62], "Y79": [2.13, 4.25, 4.98], "Y81": [4.61, 4.48, 0.75], "Y83": [8.83, 1.76, 1.32], "Y85": [0.67, 9.47, 9.24], "Y86": [10.34, 2.82, 7.4], "Y88": [10.16, 4.26, 4.5], "Y89": [1.79, 6.72, -0.3], "Y90": [10.37, -0.15, 9.69], "Y91": [3.2, 7.32, 2.95], "Y92": [7.15, 2.65, 10.1], "Y93": [9.53, 9.97, 5.94], "Y96": [1.8, 6.25, 8.05], "Y97": [4.29, 3.23, 7.42], "Y100": [4.0, 8.97, 10.42], "Y101": [7.15, 8.08, 8.41], "Y104": [9.38, 8.07, 11.04], "Y105": [-0.25, 7.58, 2.66], "Ni106": [0.99, 7.76, 5.49]}}, {"charge": "+3", "unpaired_electrons": 1, "carriers": "on or beside the defect", "lowest_of_the_charges_tried_at_fermi_levels": "above 0.76 eV and below 1.17 eV", "formation_energy_in_r2scan_ev": -4.25, "correction_included_in_hse06_ev": 1.04, "bonds_of_the_added_Ni": "O at 1.86, O at 1.88, O at 1.89, O at 1.95, O at 2.14 Å", "atoms_with_most_spin": [{"atom": "Ni106", "spin": 0.95}, {"atom": "O59", "spin": 0.13, "from_the_added_atom_angstrom": 2.1, "bonds": "Ni at 2.14, Y at 2.22, Y at 2.39, Y at 2.55 Å"}], "other_minima": [{"uncorrected_energy_over_this_in_hse06_ev": 0.14, "unpaired_electrons": 3}, {"uncorrected_energy_over_this_in_hse06_ev": 0.16, "unpaired_electrons": 1}, {"uncorrected_energy_over_this_in_hse06_ev": 0.33, "unpaired_electrons": 3, "carriers": "some trapped elsewhere in the film"}, {"uncorrected_energy_over_this_in_hse06_ev": 0.39, "unpaired_electrons": 1, "carriers": "some trapped elsewhere in the film"}], "unpaired_electrons_tried_in_either_method": [1, 3], "starts": {"HSE06": 5, "r²SCAN": 30}, "largest_force_ev_per_angstrom": 0.015, "relaxed_positions_of_atoms_that_moved_over_0.15_angstrom": {"O1": [-0.16, 7.45, 9.92], "O2": [4.03, 6.95, 0.66], "O4": [5.66, 7.73, 10.0], "O5": [1.78, 9.06, 11.27], "O7": [6.58, 5.64, 4.95], "O9": [8.46, 4.03, 8.54], "O10": [-0.58, 9.38, 1.57], "O11": [2.6, 5.36, 9.72], "O13": [8.37, -0.42, 5.92], "O15": [3.75, 0.42, 0.19], "O16": [0.13, 3.39, 5.63], "O17": [0.05, -0.53, 8.04], "O18": [2.72, 7.71, 6.05], "O20": [1.66, 8.53, 3.68], "O21": [0.73, 0.41, 2.48], "O24": [8.02, 8.79, 0.57], "O25": [8.76, 1.33, 8.88], "O26": [5.62, 5.22, 7.58], "O28": [9.33, 0.54, 3.05], "O29": [6.72, 1.08, 11.73], "O30": [5.02, 8.1, 3.62], "O31": [1.14, 1.48, -0.27], "O32": [1.34, 6.5, 1.68], "O33": [-0.61, 8.97, 4.76], "O34": [5.91, 2.74, 5.42], "O35": [0.16, 4.75, 11.1], "O36": [4.97, 11.01, 6.35], "O37": [9.37, 5.93, 3.23], "O38": [9.56, -0.07, 0.21], "O41": [8.82, 3.52, -0.17], "O42": [-0.26, 5.29, 8.17], "O44": [5.4, 9.81, 0.8], "O46": [5.46, 4.22, 10.54], "O47": [5.54, 8.33, 6.67], "O48": [10.32, 3.23, 2.41], "O49": [-0.45, 10.27, -1.07], "O50": [0.43, 8.11, 7.18], "O51": [3.82, 5.34, 3.9], "O53": [7.76, 8.85, 3.42], "O54": [8.62, 6.89, 9.32], "O55": [7.82, 10.04, 9.1], "O57": [7.61, 2.98, 2.81], "O58": [9.92, 6.07, 0.47], "O59": [0.66, 6.12, 4.64], "O60": [2.87, 7.98, 8.95], "O61": [9.12, 5.48, 5.97], "O63": [8.58, 8.09, 6.61], "Y64": [1.1, 10.65, 4.03], "Y65": [0.9, 10.82, 0.49], "Y66": [7.84, 1.39, 4.47], "Y67": [0.67, 4.47, 1.53], "Y69": [4.66, 6.49, 5.77], "Y70": [3.52, 9.55, 7.21], "Y71": [6.57, 11.55, 7.85], "Y72": [9.99, 6.56, 7.59], "Y73": [4.71, 5.92, 9.4], "Y74": [9.78, 4.93, 10.17], "Y76": [7.38, 4.27, 6.58], "Y78": [8.46, 4.84, 1.59], "Y79": [2.09, 4.23, 4.99], "Y82": [-2.23, 10.69, 2.26], "Y83": [8.83, 1.76, 1.21], "Y85": [0.75, 9.39, 9.15], "Y86": [10.19, 2.76, 7.49], "Y88": [10.24, 4.29, 4.53], "Y89": [1.79, 6.78, -0.5], "Y90": [10.51, 0.04, 9.66], "Y91": [3.17, 7.16, 2.85], "Y92": [7.19, 2.81, 9.93], "Y93": [9.71, 9.91, 6.04], "Y94": [6.27, 7.95, 1.75], "Y96": [1.73, 6.34, 7.84], "Y99": [1.53, 3.26, 10.15], "Y100": [3.94, 8.94, 10.76], "Y101": [7.09, 8.15, 8.36], "Y104": [9.51, 7.97, 11.09], "Y105": [-0.26, 7.62, 2.78], "Ni106": [1.01, 8.08, 5.4]}}, {"charge": "+2", "unpaired_electrons": 2, "carriers": "on or beside the defect", "lowest_of_the_charges_tried_at_fermi_levels": "above 1.17 eV and below 3.10 eV", "formation_energy_in_r2scan_ev": -3.38, "correction_included_in_hse06_ev": 0.57, "bonds_of_the_added_Ni": "O at 1.93, O at 1.96, O at 2.00, O at 2.02 Å", "atoms_with_most_spin": [{"atom": "Ni106", "spin": 1.72}], "unpaired_electrons_tried_in_either_method": [0, 2], "starts": {"HSE06": 1, "r²SCAN": 23}, "largest_force_ev_per_angstrom": 0.014, "relaxed_positions_of_atoms_that_moved_over_0.15_angstrom": {"O1": [-0.18, 7.45, 9.95], "O2": [4.02, 6.95, 0.69], "O4": [5.66, 7.74, 10.0], "O5": [1.78, 9.07, 11.28], "O7": [6.65, 5.68, 4.92], "O9": [8.49, 4.04, 8.53], "O10": [-0.61, 9.38, 1.45], "O11": [2.64, 5.35, 9.76], "O12": [2.3, 10.85, 5.85], "O13": [8.34, -0.41, 5.93], "O15": [3.76, 0.44, 0.2], "O16": [0.13, 3.39, 5.63], "O18": [2.88, 7.68, 6.15], "O20": [1.56, 8.54, 3.59], "O21": [0.78, 0.41, 2.49], "O24": [7.99, 8.75, 0.64], "O25": [8.76, 1.34, 8.87], "O26": [5.66, 5.23, 7.58], "O28": [9.34, 0.49, 3.09], "O29": [6.74, 1.06, 11.76], "O30": [4.89, 8.11, 3.64], "O31": [1.12, 1.48, -0.27], "O32": [1.3, 6.5, 1.64], "O33": [-1.17, 9.33, 4.3], "O34": [5.92, 2.77, 5.44], "O35": [0.17, 4.75, 11.11], "O36": [4.95, 11.02, 6.37], "O37": [9.39, 5.9, 3.2], "O38": [9.58, -0.11, 0.21], "O41": [8.85, 3.49, -0.16], "O42": [-0.21, 5.29, 8.19], "O44": [5.37, 9.81, 0.81], "O46": [5.5, 4.23, 10.56], "O47": [5.6, 8.35, 6.67], "O48": [10.34, 3.17, 2.4], "O49": [-0.46, 10.27, -1.11], "O50": [0.42, 8.12, 7.21], "O51": [3.83, 5.33, 3.92], "O52": [3.06, 2.29, 5.91], "O53": [7.53, 8.81, 3.4], "O54": [8.61, 6.88, 9.3], "O55": [7.82, 10.03, 9.14], "O57": [7.63, 2.98, 2.82], "O58": [9.87, 6.09, 0.46], "O59": [0.7, 6.05, 4.55], "O60": [2.86, 7.97, 9.01], "O63": [8.64, 8.1, 6.62], "Y64": [1.08, 10.62, 4.05], "Y65": [0.85, 10.81, 0.48], "Y66": [7.84, 1.39, 4.48], "Y67": [0.68, 4.46, 1.54], "Y69": [4.7, 6.5, 5.77], "Y70": [3.53, 9.53, 7.23], "Y71": [6.55, 11.53, 7.87], "Y72": [10.02, 6.56, 7.61], "Y73": [4.75, 5.92, 9.42], "Y74": [9.79, 4.94, 10.19], "Y76": [7.42, 4.32, 6.55], "Y78": [8.44, 4.82, 1.58], "Y79": [2.11, 4.21, 5.01], "Y80": [5.42, 0.39, 1.65], "Y82": [-2.24, 10.53, 2.45], "Y83": [8.88, 1.7, 1.21], "Y85": [0.73, 9.4, 9.13], "Y86": [10.21, 2.78, 7.48], "Y87": [8.36, 7.13, 4.65], "Y88": [10.25, 4.27, 4.49], "Y89": [1.79, 6.8, -0.5], "Y90": [10.5, 0.04, 9.66], "Y91": [3.08, 7.15, 2.87], "Y92": [7.23, 2.8, 9.92], "Y93": [9.67, 9.97, 5.99], "Y94": [6.18, 7.93, 1.77], "Y96": [1.78, 6.35, 7.87], "Y99": [1.53, 3.26, 10.16], "Y100": [3.93, 8.96, 10.77], "Y101": [7.11, 8.15, 8.35], "Y104": [9.45, 8.0, 11.07], "Y105": [-0.31, 7.66, 2.69], "Ni106": [1.11, 7.83, 5.4]}}, {"charge": "+1", "unpaired_electrons": 1, "carriers": "on or beside the defect", "lowest_of_the_charges_tried_at_fermi_levels": "above 3.10 eV and below 3.77 eV", "formation_energy_in_r2scan_ev": -1.01, "correction_included_in_hse06_ev": 0.21, "bonds_of_the_added_Ni": "O at 1.88, O at 1.95, O at 2.03 Å", "atoms_with_most_spin": [{"atom": "Ni106", "spin": 0.93}], "other_minima": [{"uncorrected_energy_over_this_in_hse06_ev": 0.21, "unpaired_electrons": 1}], "unpaired_electrons_tried_in_either_method": [1, 3], "starts": {"HSE06": 2, "r²SCAN": 21}, "largest_force_ev_per_angstrom": 0.017, "relaxed_positions_of_atoms_that_moved_over_0.15_angstrom": {"O1": [-0.19, 7.43, 9.99], "O2": [4.19, 6.81, 0.05], "O3": [8.85, 2.8, 5.7], "O4": [5.74, 7.88, 9.9], "O5": [1.79, 9.08, 11.2], "O7": [6.65, 5.68, 4.95], "O9": [8.51, 4.07, 8.51], "O10": [-0.66, 9.38, 1.44], "O11": [2.57, 5.29, 9.66], "O13": [8.32, -0.42, 5.89], "O15": [3.77, 0.41, 0.2], "O16": [0.11, 3.41, 5.66], "O18": [2.86, 7.65, 5.85], "O19": [1.64, 3.03, 3.15], "O20": [1.32, 8.65, 3.68], "O21": [0.75, 0.4, 2.47], "O24": [7.95, 8.75, 0.62], "O25": [8.73, 1.36, 8.82], "O26": [5.64, 5.23, 7.64], "O28": [9.31, 0.47, 3.04], "O29": [6.74, 1.05, 11.77], "O30": [4.75, 8.19, 3.5], "O31": [1.16, 1.44, -0.27], "O32": [1.52, 6.7, 1.64], "O33": [-1.36, 9.39, 4.3], "O34": [5.95, 2.76, 5.42], "O35": [0.19, 4.8, 11.29], "O37": [9.38, 5.9, 3.18], "O38": [9.58, -0.08, 0.11], "O41": [8.81, 3.51, -0.18], "O42": [-0.22, 5.26, 8.27], "O44": [5.33, 9.8, 0.75], "O46": [5.47, 4.2, 10.51], "O47": [5.58, 8.33, 6.62], "O49": [-0.5, 10.26, -1.11], "O50": [0.39, 8.12, 7.34], "O51": [3.88, 5.24, 4.04], "O52": [3.09, 2.3, 6.01], "O53": [7.42, 8.74, 3.36], "O54": [8.59, 6.88, 9.3], "O55": [7.84, 10.06, 9.08], "O57": [7.68, 3.03, 2.82], "O58": [9.87, 6.1, 0.47], "O59": [0.77, 5.68, 3.95], "O60": [2.97, 7.92, 8.86], "O62": [2.65, 3.83, 0.6], "O63": [8.67, 8.09, 6.61], "Y64": [1.09, 10.72, 4.08], "Y65": [0.83, 10.79, 0.48], "Y66": [7.83, 1.39, 4.45], "Y67": [0.83, 4.6, 1.8], "Y69": [4.73, 6.4, 5.89], "Y70": [3.47, 9.49, 7.11], "Y71": [6.52, 11.55, 7.85], "Y72": [9.99, 6.52, 7.63], "Y73": [4.69, 6.05, 9.55], "Y74": [9.86, 4.93, 10.23], "Y76": [7.42, 4.3, 6.54], "Y78": [8.41, 4.84, 1.56], "Y79": [2.12, 4.1, 5.01], "Y82": [-2.3, 10.48, 2.47], "Y83": [8.91, 1.7, 1.16], "Y85": [0.7, 9.4, 9.15], "Y86": [10.21, 2.78, 7.45], "Y87": [8.38, 7.14, 4.64], "Y88": [10.24, 4.23, 4.41], "Y89": [1.86, 6.78, -0.49], "Y90": [10.46, 0.03, 9.64], "Y91": [2.83, 7.16, 3.46], "Y92": [7.22, 2.84, 9.88], "Y93": [9.64, 9.99, 6.0], "Y94": [6.08, 7.92, 1.73], "Y96": [1.74, 6.32, 7.84], "Y97": [4.31, 3.28, 7.51], "Y99": [1.47, 3.28, 10.22], "Y100": [3.93, 8.99, 10.67], "Y101": [7.13, 8.18, 8.29], "Y104": [9.42, 7.99, 11.06], "Y105": [-0.32, 7.65, 2.65], "Ni106": [0.94, 8.24, 5.55]}}, {"charge": "0", "unpaired_electrons": 0, "carriers": "on or beside the defect", "lowest_of_the_charges_tried_at_fermi_levels": "above 3.77 eV", "formation_energy_in_r2scan_ev": 1.72, "bonds_of_the_added_Ni": "O at 1.84, O at 1.85, Y at 2.66, Y at 2.97 Å", "other_minima": [{"uncorrected_energy_over_this_in_hse06_ev": 0.35, "unpaired_electrons": 0}], "unpaired_electrons_tried_in_either_method": [0, 2], "starts": {"HSE06": 2, "r²SCAN": 22}, "largest_force_ev_per_angstrom": 0.013, "relaxed_positions_of_atoms_that_moved_over_0.15_angstrom": {"O1": [-1.3, 7.98, 9.24], "O4": [5.69, 7.52, 10.84], "O6": [0.48, 0.61, 5.35], "O10": [-0.69, 9.12, 1.39], "O11": [3.04, 5.49, 10.06], "O17": [0.0, -0.53, 7.8], "O18": [3.42, 8.06, 5.39], "O20": [1.84, 9.02, 2.57], "O21": [0.89, 0.34, 2.38], "O30": [5.36, 8.1, 3.39], "O32": [1.15, 6.24, 1.94], "O33": [-0.72, 9.56, 4.15], "O35": [0.18, 5.23, 10.94], "O42": [0.09, 5.43, 8.15], "O46": [5.8, 4.16, 10.62], "O53": [8.05, 9.18, 3.93], "O55": [7.96, 9.41, 9.57], "O56": [3.54, 0.44, 3.11], "O59": [0.2, 6.35, 4.92], "Y64": [1.19, 10.63, 4.04], "Y67": [0.45, 4.23, 1.27], "Y72": [10.92, 6.6, 6.63], "Y90": [10.52, 0.36, 10.21], "Y91": [3.31, 7.36, 3.12], "Y93": [9.61, 10.13, 5.6], "Y105": [-0.1, 7.71, 3.02], "Ni106": [1.75, 7.27, 5.27]}}]}